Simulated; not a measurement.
{"material": "monolayer ZrS₃ on Ag(100)", "family": "contacts to monolayer semiconductors", "design": {"channel": "ZrS3", "contact": "Ag", "face": "(100)"}, "system": "monolayer ZrS₃ on Ag(100)", "channel": "ZrS₃", "contact": "Ag", "contact_structure": "fcc", "contact_face": "(100)", "method": "One unstrained sheet on a slab of the contact, relaxed in r²SCAN+rVV10 by our DFT code, with 0.1 eV of Gaussian smearing, from a structure that the learned potential PET-MAD had chosen and relaxed. The free sheet's HSE06 band edges, with spin–orbit shifts from r²SCAN in VASP, are placed by the electrostatic potential at the sheet's innermost atoms. The values are the cells' weighted mean.", "check_against_measurements": {"summary": "Against published spectra of 18 monolayers on clean conductors (such as those of Bruix et al.), hole barriers were 0.20 eV off (root mean square, and 0.64 at worst), and the change from one channel to another 0.13 eV off, while three monolayer transistors' electron barriers (Xing et al. and Liu et al.) were 0.16 to 0.63 eV under the calculated ones. The change from one contact to another is much less sure: in those spectra it was 0.23 eV off, no better than predicting no change (0.20), and in devices, mostly of thicker flakes that were calculated as one sheet, it was 0.34 eV off against 0.42, a gain that rests on one laboratory's series, with only 5 of 14 large calculated changes measured at half their size or more. One more measured contact gave no result, as its relaxation didn't settle. A later comparison, with one spectrum each of MoSSe, WSSe, PtTe₂, phosphorene, arsenene and PbI₂ (such as that of Sakano et al.), was worse: their hole barriers were 0.38 eV off (0.73 for phosphorene), and a change of channel 0.41 eV, against 0.73 for predicting none. Beyond those, only the dichalcogenides of Mo and W, PtSe₂, InSe and GaSe were compared. The other properties, the metallic compounds and most of the other contacts weren't.", "properties": {"electron barrier": {"bar": "missed, with an error of 0.23 eV in a change of contact in spectra, against 0.20 for predicting no change, though it met the bar in devices and, over all the spectra, for a change of channel", "least_change_taken_as_resolved": "0.45 eV"}, "hole barrier": {"bar": "missed, with an error of 0.23 eV in a change of contact in spectra, against 0.20 for predicting no change, though it met the bar in devices and, over all the spectra, for a change of channel", "least_change_taken_as_resolved": "0.45 eV"}}, "failed": {"a barrier's change between two contacts, against spectra": "an error in a change of 0.23 eV, against a bar of 0.40 and 0.20 for predicting no change, though it beat that against devices"}}, "limits": "This is an ideal, clean and static contact to an undoped sheet, unlike a metal that is evaporated straight onto one. The free sheet's edges are moved rigidly, which leaves out the contact's screening of the gap and the mixing of their states. Barriers read from transistors can be far lower. Only pure Fe, Co and Ni have spin, and no charge density wave is looked for, though a contact's free top layer can relax into one. The sheet can shift one thin slab's work function by up to about 0.3 eV.", "caution": "Some of these results are doubtful; see the notes after them.", "definitions": "The electron barrier is the sheet's conduction edge less the Fermi level, and the hole barrier the Fermi level less its valence edge. The spacing is between the two facing planes of atoms. The work of separation parts the two without letting either relax.", "free_sheet": {"structure": "ZrSe₃ type", "lattice_A": [3.635, 5.155], "ionisation_energy_eV": 6.634, "electron_affinity_eV": 4.61}, "values": {"electron_barrier_eV": 0.651, "hole_barrier_eV": 1.373, "work_function_of_slab_underside_eV": 4.314, "vacuum_level_change_on_adding_sheet_eV": 0.991, "rigid_work_of_separation_J_per_m2": 1.442, "spacing_between_outer_planes_A": 2.397}, "cells": [{"contact_thickness": "5 planes", "contact_strains": [0.0306, -0.0275], "area_A2": 74.94, "weight": 0.5, "values": {"electron_barrier_eV": 0.652, "hole_barrier_eV": 1.371, "work_function_of_slab_underside_eV": 4.308, "vacuum_level_change_on_adding_sheet_eV": 0.998, "rigid_work_of_separation_J_per_m2": 1.4, "spacing_between_outer_planes_A": 2.408}, "largest_force_eV_per_A": 0.035, "structure_from_learned_potential": {"cell_A": [[7.269, 5.155, 0.0], [-7.269, 5.155, 0.0], [0.0, 0.0, 30.763]], "symbols": ["Zr", "Zr", "S", "S", "S", "S", "S", "S", "Zr", "Zr", "S", "S", "S", "S", "S", "S", "Zr", "Zr", "S", "S", "S", "S", "S", "S", "Zr", "Zr", "S", "S", "S", "S", "S", "S", "Ag", "Ag", "Ag", "Ag", "Ag", "Ag", "Ag", "Ag", "Ag", "Ag", "Ag", "Ag", "Ag", "Ag", "Ag", "Ag", "Ag", "Ag", "Ag", "Ag", "Ag", "Ag", "Ag", "Ag", "Ag", "Ag", "Ag", "Ag", "Ag", "Ag", "Ag", "Ag", "Ag", "Ag", "Ag", "Ag", "Ag", "Ag", "Ag", "Ag", "Ag", "Ag", "Ag", "Ag", "Ag"], "positions_A": [[-3.443, 5.446, 22.216], [-1.629, 8.025, 19.447], [-3.422, 6.973, 17.838], [-1.626, 6.484, 23.759], [-3.485, 9.048, 17.799], [-1.628, 9.561, 23.761], [-3.442, 8.024, 21.272], [-1.626, 10.599, 20.312], [0.192, 0.29, 22.216], [2.005, 2.877, 19.449], [0.242, 1.831, 17.832], [2.008, 1.328, 23.762], [0.119, 3.903, 17.812], [2.009, 4.407, 23.759], [0.194, 2.869, 21.276], [2.01, 5.446, 20.305], [0.192, 5.446, 22.213], [2.009, 8.018, 19.449], [0.227, 7.0, 17.796], [2.007, 6.484, 23.757], [0.164, 9.076, 17.841], [2.008, 9.561, 23.763], [0.191, 8.022, 21.271], [2.009, 10.601, 20.318], [3.826, 5.445, 22.213], [5.642, 8.024, 19.455], [3.894, 6.993, 17.803], [5.641, 6.483, 23.759], [3.773, 9.065, 17.84], [5.645, 9.562, 23.76], [3.824, 8.022, 21.276], [5.645, 10.603, 20.313], [-4.833, 3.472, 15.169], [-3.22, 5.748, 15.247], [-1.615, 8.019, 15.14], [-2.41, 1.694, 15.203], [-0.818, 4.037, 15.2], [0.835, 6.315, 15.215], [-0.009, -0.02, 15.245], [1.604, 2.258, 15.173], [3.206, 4.571, 15.213], [0.404, 8.305, 13.182], [-5.25, 5.441, 13.182], [-3.635, 7.732, 13.182], [2.827, 6.587, 13.182], [-2.827, 3.723, 13.182], [-1.212, 6.014, 13.182], [5.25, 4.868, 13.182], [-0.404, 2.005, 13.182], [1.212, 4.296, 13.182], [-1.615, 8.019, 11.1], [0.0, 0.0, 11.1], [1.615, 2.291, 11.1], [0.808, 6.3, 11.1], [-4.846, 3.436, 11.1], [-3.231, 5.728, 11.1], [3.231, 4.582, 11.1], [-2.423, 1.718, 11.1], [-0.808, 4.009, 11.1], [-3.635, 7.732, 9.022], [5.25, 4.868, 9.022], [-0.404, 2.005, 9.022], [-1.212, 6.014, 9.022], [0.404, 8.305, 9.022], [-5.25, 5.441, 9.022], [1.212, 4.296, 9.022], [2.827, 6.587, 9.022], [-2.827, 3.723, 9.022], [1.615, 2.291, 7.0], [3.231, 4.582, 7.0], [-2.423, 1.718, 7.0], [-3.231, 5.728, 7.0], [-1.615, 8.019, 7.0], [0.0, 0.0, 7.0], [-0.808, 4.009, 7.0], [0.808, 6.3, 7.0], [-4.846, 3.436, 7.0]]}, "structure_after_dft": {"cell_A": [[7.269, 5.155, 0.0], [-7.269, 5.155, 0.0], [0.0, 0.0, 30.763]], "symbols": ["Zr", "Zr", "S", "S", "S", "S", "S", "S", "Zr", "Zr", "S", "S", "S", "S", "S", "S", "Zr", "Zr", "S", "S", "S", "S", "S", "S", "Zr", "Zr", "S", "S", "S", "S", "S", "S", "Ag", "Ag", "Ag", "Ag", "Ag", "Ag", "Ag", "Ag", "Ag", "Ag", "Ag", "Ag", "Ag", "Ag", "Ag", "Ag", "Ag", "Ag", "Ag", "Ag", "Ag", "Ag", "Ag", "Ag", "Ag", "Ag", "Ag", "Ag", "Ag", "Ag", "Ag", "Ag", "Ag", "Ag", "Ag", "Ag", "Ag", "Ag", "Ag", "Ag", "Ag", "Ag", "Ag", "Ag", "Ag"], "positions_A": [[-3.437, 5.52, 22.003], [-1.619, 8.094, 19.172], [-3.433, 6.828, 17.732], [-1.616, 6.556, 23.57], [-3.439, 9.373, 17.736], [-1.619, 9.64, 23.568], [-3.434, 8.097, 21.062], [-1.613, 10.676, 20.148], [0.201, 0.366, 22.001], [2.018, 2.946, 19.173], [0.22, 1.694, 17.716], [2.016, 1.402, 23.572], [0.181, 4.233, 17.736], [2.018, 4.484, 23.566], [0.2, 2.944, 21.06], [2.018, 5.52, 20.148], [0.199, 5.52, 22.001], [2.016, 8.094, 19.172], [0.203, 6.813, 17.733], [2.019, 6.557, 23.566], [0.198, 9.355, 17.734], [2.015, 9.639, 23.572], [0.2, 8.097, 21.061], [2.016, 10.675, 20.154], [3.836, 5.521, 21.998], [5.651, 8.101, 19.173], [3.856, 6.821, 17.726], [5.651, 6.558, 23.568], [3.818, 9.364, 17.725], [5.652, 9.638, 23.569], [3.834, 8.098, 21.06], [5.648, 10.675, 20.153], [-4.819, 3.461, 15.373], [-3.227, 5.746, 15.296], [-1.618, 8.014, 15.369], [-2.417, 1.704, 15.315], [-0.808, 4.03, 15.319], [0.826, 6.323, 15.283], [-0.006, -0.023, 15.29], [1.592, 2.263, 15.37], [3.213, 4.565, 15.279], [0.404, 8.305, 13.297], [-5.25, 5.441, 13.297], [-3.635, 7.732, 13.297], [2.827, 6.587, 13.297], [-2.827, 3.723, 13.297], [-1.212, 6.014, 13.297], [5.25, 4.868, 13.297], [-0.404, 2.005, 13.297], [1.212, 4.296, 13.297], [-1.615, 8.019, 11.227], [0.0, 0.0, 11.227], [1.615, 2.291, 11.227], [0.808, 6.3, 11.227], [-4.846, 3.436, 11.227], [-3.231, 5.728, 11.227], [3.231, 4.582, 11.227], [-2.423, 1.718, 11.227], [-0.808, 4.009, 11.227], [-3.635, 7.732, 9.164], [5.25, 4.868, 9.164], [-0.404, 2.005, 9.164], [-1.212, 6.014, 9.164], [0.404, 8.305, 9.164], [-5.25, 5.441, 9.164], [1.212, 4.296, 9.164], [2.827, 6.587, 9.164], [-2.827, 3.723, 9.164], [1.615, 2.291, 7.154], [3.231, 4.582, 7.154], [-2.423, 1.718, 7.154], [-3.231, 5.728, 7.154], [-1.615, 8.019, 7.154], [0.0, 0.0, 7.154], [-0.808, 4.009, 7.154], [0.808, 6.3, 7.154], [-4.846, 3.436, 7.154]]}}, {"contact_thickness": "6 planes", "contact_strains": [0.0306, -0.0275], "area_A2": 74.94, "weight": 0.5, "values": {"electron_barrier_eV": 0.649, "hole_barrier_eV": 1.375, "work_function_of_slab_underside_eV": 4.32, "vacuum_level_change_on_adding_sheet_eV": 0.984, "rigid_work_of_separation_J_per_m2": 1.484, "spacing_between_outer_planes_A": 2.387}, "largest_force_eV_per_A": 0.039, "structure_from_learned_potential": {"cell_A": [[7.269, 5.155, 0.0], [-7.269, 5.155, 0.0], [0.0, 0.0, 32.838]], "symbols": ["Zr", "Zr", "S", "S", "S", "S", "S", "S", "Zr", "Zr", "S", "S", "S", "S", "S", "S", "Zr", "Zr", "S", "S", "S", "S", "S", "S", "Zr", "Zr", "S", "S", "S", "S", "S", "S", "Ag", "Ag", "Ag", "Ag", "Ag", "Ag", "Ag", "Ag", "Ag", "Ag", "Ag", "Ag", "Ag", "Ag", "Ag", "Ag", "Ag", "Ag", "Ag", "Ag", "Ag", "Ag", "Ag", "Ag", "Ag", "Ag", "Ag", "Ag", "Ag", "Ag", "Ag", "Ag", "Ag", "Ag", "Ag", "Ag", "Ag", "Ag", "Ag", "Ag", "Ag", "Ag", "Ag", "Ag", "Ag", "Ag", "Ag", "Ag", "Ag", "Ag", "Ag", "Ag", "Ag", "Ag"], "positions_A": [[-3.441, 5.445, 24.29], [-1.626, 8.024, 21.522], [-3.42, 6.971, 19.914], [-1.623, 6.483, 25.834], [-3.482, 9.045, 19.873], [-1.625, 9.559, 25.836], [-3.44, 8.023, 23.346], [-1.624, 10.597, 22.387], [0.194, 0.289, 24.291], [2.006, 2.875, 21.524], [0.244, 1.83, 19.906], [2.01, 1.327, 25.837], [0.122, 3.902, 19.886], [2.011, 4.405, 25.833], [0.196, 2.867, 23.351], [2.012, 5.445, 22.38], [0.194, 5.444, 24.287], [2.011, 8.017, 21.523], [0.228, 7.0, 19.87], [2.01, 6.482, 25.832], [0.166, 9.075, 19.916], [2.011, 9.56, 25.838], [0.193, 8.021, 23.345], [2.011, 10.599, 22.393], [3.829, 5.444, 24.287], [5.644, 8.023, 21.529], [3.896, 6.992, 19.878], [5.643, 6.481, 25.834], [3.776, 9.064, 19.914], [5.647, 9.561, 25.835], [3.826, 8.021, 23.35], [5.647, 10.602, 22.388], [-4.833, 3.474, 17.243], [-3.222, 5.75, 17.319], [-1.616, 8.021, 17.215], [-2.412, 1.697, 17.276], [-0.819, 4.04, 17.273], [0.834, 6.318, 17.287], [-0.01, -0.018, 17.317], [1.602, 2.26, 17.247], [3.204, 4.572, 17.285], [0.404, 8.305, 15.254], [-5.25, 5.441, 15.254], [-3.635, 7.732, 15.254], [2.827, 6.587, 15.254], [-2.827, 3.723, 15.254], [-1.212, 6.014, 15.254], [5.25, 4.868, 15.254], [-0.404, 2.005, 15.254], [1.212, 4.296, 15.254], [-1.615, 8.019, 13.174], [0.0, 0.0, 13.174], [1.615, 2.291, 13.174], [0.808, 6.3, 13.174], [-4.846, 3.436, 13.174], [-3.231, 5.728, 13.174], [3.231, 4.582, 13.174], [-2.423, 1.718, 13.174], [-0.808, 4.009, 13.174], [-3.635, 7.732, 11.101], [5.25, 4.868, 11.101], [-0.404, 2.005, 11.101], [-1.212, 6.014, 11.101], [0.404, 8.305, 11.101], [-5.25, 5.441, 11.101], [1.212, 4.296, 11.101], [2.827, 6.587, 11.101], [-2.827, 3.723, 11.101], [1.615, 2.291, 9.023], [3.231, 4.582, 9.023], [-2.423, 1.718, 9.023], [-3.231, 5.728, 9.023], [-1.615, 8.019, 9.023], [0.0, 0.0, 9.023], [-0.808, 4.009, 9.023], [0.808, 6.3, 9.023], [-4.846, 3.436, 9.023], [-0.404, 2.005, 7.0], [1.212, 4.296, 7.0], [2.827, 6.587, 7.0], [-5.25, 5.441, 7.0], [-3.635, 7.732, 7.0], [5.25, 4.868, 7.0], [-2.827, 3.723, 7.0], [-1.212, 6.014, 7.0], [0.404, 8.305, 7.0]]}, "structure_after_dft": {"cell_A": [[7.269, 5.155, 0.0], [-7.269, 5.155, 0.0], [0.0, 0.0, 32.838]], "symbols": ["Zr", "Zr", "S", "S", "S", "S", "S", "S", "Zr", "Zr", "S", "S", "S", "S", "S", "S", "Zr", "Zr", "S", "S", "S", "S", "S", "S", "Zr", "Zr", "S", "S", "S", "S", "S", "S", "Ag", "Ag", "Ag", "Ag", "Ag", "Ag", "Ag", "Ag", "Ag", "Ag", "Ag", "Ag", "Ag", "Ag", "Ag", "Ag", "Ag", "Ag", "Ag", "Ag", "Ag", "Ag", "Ag", "Ag", "Ag", "Ag", "Ag", "Ag", "Ag", "Ag", "Ag", "Ag", "Ag", "Ag", "Ag", "Ag", "Ag", "Ag", "Ag", "Ag", "Ag", "Ag", "Ag", "Ag", "Ag", "Ag", "Ag", "Ag", "Ag", "Ag", "Ag", "Ag", "Ag", "Ag"], "positions_A": [[-3.437, 5.562, 24.05], [-1.625, 8.125, 21.208], [-3.436, 6.78, 19.798], [-1.611, 6.598, 25.607], [-3.448, 9.335, 19.757], [-1.631, 9.682, 25.601], [-3.438, 8.132, 23.098], [-1.626, 10.719, 22.179], [0.188, 0.409, 24.04], [2.015, 2.958, 21.209], [0.213, 1.696, 19.759], [2.009, 1.444, 25.61], [0.183, 4.242, 19.761], [2.018, 4.526, 25.597], [0.195, 2.983, 23.093], [2.017, 5.563, 22.17], [0.204, 5.562, 24.031], [2.014, 8.165, 21.205], [0.205, 6.886, 19.764], [2.019, 6.599, 25.598], [0.188, 9.441, 19.788], [2.008, 9.681, 25.61], [0.197, 8.142, 23.094], [2.01, 10.717, 22.204], [3.829, 5.564, 24.023], [5.644, 8.156, 21.204], [3.848, 6.94, 19.74], [5.64, 6.6, 25.602], [3.819, 9.5, 19.787], [5.657, 9.68, 25.605], [3.83, 8.149, 23.093], [5.652, 10.717, 22.195], [-4.818, 3.456, 17.447], [-3.228, 5.742, 17.346], [-1.62, 8.014, 17.444], [-2.41, 1.702, 17.372], [-0.814, 4.033, 17.376], [0.827, 6.322, 17.343], [-0.004, -0.022, 17.339], [1.597, 2.265, 17.436], [3.21, 4.571, 17.339], [0.404, 8.305, 15.359], [-5.25, 5.441, 15.359], [-3.635, 7.732, 15.359], [2.827, 6.587, 15.359], [-2.827, 3.723, 15.359], [-1.212, 6.014, 15.359], [5.25, 4.868, 15.359], [-0.404, 2.005, 15.359], [1.212, 4.296, 15.359], [-1.615, 8.019, 13.295], [0.0, 0.0, 13.295], [1.615, 2.291, 13.295], [0.808, 6.3, 13.295], [-4.846, 3.436, 13.295], [-3.231, 5.728, 13.295], [3.231, 4.582, 13.295], [-2.423, 1.718, 13.295], [-0.808, 4.009, 13.295], [-3.635, 7.732, 11.236], [5.25, 4.868, 11.236], [-0.404, 2.005, 11.236], [-1.212, 6.014, 11.236], [0.404, 8.305, 11.236], [-5.25, 5.441, 11.236], [1.212, 4.296, 11.236], [2.827, 6.587, 11.236], [-2.827, 3.723, 11.236], [1.615, 2.291, 9.178], [3.231, 4.582, 9.178], [-2.423, 1.718, 9.178], [-3.231, 5.728, 9.178], [-1.615, 8.019, 9.178], [0.0, 0.0, 9.178], [-0.808, 4.009, 9.178], [0.808, 6.3, 9.178], [-4.846, 3.436, 9.178], [-0.404, 2.005, 7.166], [1.212, 4.296, 7.166], [2.827, 6.587, 7.166], [-5.25, 5.441, 7.166], [-3.635, 7.732, 7.166], [5.25, 4.868, 7.166], [-2.827, 3.723, 7.166], [-1.212, 6.014, 7.166], [0.404, 8.305, 7.166]]}}], "notes_on_the_results": {"notes": ["a bond in the sheet has changed by over 10%, so the barriers only say where the free sheet's edges would lie"]}, "run_times": ["starting structure from the learned potential PET-MAD, 2 runs (77 to 86 atoms): 46 to 64 s each on 16 vCPUs (AMD EPYC).", "r²SCAN+rVV10 relaxation in our DFT code, 2 runs (77 to 86 atoms): 1,329 to 1,503 s each on 16 vCPUs (AMD EPYC).", "r²SCAN+rVV10 single point in our DFT code, 2 runs (77 to 86 atoms): 136 to 251 s each on 60 vCPUs (AMD EPYC).", "r²SCAN+rVV10 single points on the whole and its two parts in our DFT code, 2 runs (77 to 86 atoms): 168 to 220 s each on 16 vCPUs (AMD EPYC)."]}